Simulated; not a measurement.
{"formula": "MgRhAuZn", "space_group": "F-43m", "property": "Bader charges", "method": {"name": "r²SCAN, with Bader's analysis of the density", "program": "our DFT code", "known_error": "In our tests on over 100 crystals, our DFT code's and VASP's mean charges of an element differed by 0.01 e in the median, and by about 0.3 e at most, in perchlorates, where our DFT code's match a calculation with all the electrons."}, "notes": ["A Bader charge is not an oxidation state: in a salt it's usually smaller, and in an alloy it also counts how the atoms share the space.", "Our own script averages the atoms' charges, and gives any maximum of the density on a bond between two like atoms of a non-metal or metalloid to those atoms.", "Electrons between the atoms, as in an electride, count as an atom's unless the density has a maximum there.", "The values leave out spin–orbit coupling."], "values": {"mean_charges_e": {"Mg": 1.62, "Rh": -0.89, "Au": -1.16, "Zn": 0.43}, "mean_basin_volumes_Å3": {"Mg": 5.1, "Rh": 20.2, "Au": 22.7, "Zn": 11.7}}, "structure": {"cell": {"a": 6.204}, "sites": [["Mg", "4a", 0, 0, 0], ["Rh", "4c", 0.25, 0.25, 0.25], ["Au", "4d", 0.75, 0.75, 0.75], ["Zn", "4b", 0.5, 0.5, 0.5]], "relaxed_in": "r²SCAN", "starting_structure": "a calculated one from the Alexandria database"}, "ground_state": {"method": "r²SCAN", "program": "our DFT code", "energy_above_hull_meV_per_atom": 68, "magnetic_order": "none"}, "run_times": {"this_property": ["Our DFT code, r²SCAN single point with Bader charges (4 atoms, 15×15×15 k-mesh): 21 s on 4 vCPUs (Intel Xeon)."]}}